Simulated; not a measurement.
{"formula": "AlTaO4", "space_group": "Pbcn", "property": "point defect", "of": {"defect": "Mg on Al's site"}, "method": {"name": "HSE06 supercell at one k-point, with the atoms held where r²SCAN left them after a search in PBEsol, and corrected for its size", "program": "VASP 6.6.1, with our DFT code for the band gap and the permittivities, and pydefect 0.10.1 for the correction", "known_error": "Only two deep acceptors' levels were checked, which were 0.06 and 0.13 eV deeper than measured; it binds localised holes less deeply than our study in r²SCAN, by up to 2 eV in the widest gaps."}, "notes": ["Charges from +1 to −1 were calculated, in a supercell of 96 atoms whose images lie 9.5 Å apart. There, at one mean-value k-point, away from Γ, VASP relaxed seven defect structures with PBEsol, and then, with r²SCAN, the best at each charge that the defect held. A relaxation stops, often at its first step in the second functional, once it is predicted to gain under 4 meV more in the first or 8 meV in the second, and that gain is counted. One that runs out of steps may have up to 50 meV left. The size correction (after Kumagai and Oba) uses a static permittivity of 17 to 46 by axis.", "This Mg has no valence electron left to give once the defect's charge is −1, so at +1 the further holes are on the host's atoms, some of which may have formed a new bond. Only the nearest neighbours are listed, so longer bonds may be left out.", "In such a compound of Ta, HSE06's gap may be too wide as well as too narrow, and the levels' depths err with it.", "The remaining notes are on the crystal's structure and ground state.", "In a wide-gap oxide of Ti, V, Nb, Ta, Mo or W, the gap in r²SCAN is typically 0 to 15% below the measured edge of absorption, by our tests."], "caution": "Some of these results are doubtful; see the notes after them.", "values": {"host_band_gap_eV": 4.96, "stable_charges": null, "transition_levels": [{"charges": "+1/-1", "above_valence_band_eV": null, "below_conduction_band_eV": null}]}, "structure": {"cell": {"a": 4.473, "b": 11.286, "c": 4.759}, "sites": [["Al", "4c", 0, 0.0651, 0.25], ["Ta", "4c", 0, 0.3319, 0.25], ["O", "8d", 0.2261, 0.1873, 0.081], ["O", "8d", 0.2329, 0.0573, 0.5771]], "relaxed_in": "r²SCAN", "starting_structure": "a measured one from the Crystallography Open Database"}, "ground_state": {"method": "r²SCAN", "program": "our DFT code", "energy_above_hull_meV_per_atom": 0, "magnetic_order": "none"}, "notes_on_the_results": {"notes": ["VASP then ran HSE06 on three of the defect's structures and on the perfect cell, with the atoms held. Those are the states that were stable in r²SCAN or might become so, and the hybrid hasn't tested any other charge. The valence-band top is the perfect cell's highest level, moved by r²SCAN's step from its k-point to the true top, and the gap of 5.0 eV is HSE06's by our DFT code. These values leave out spin–orbit coupling, which narrows the ground state's gap by 0.02 eV.", "The study in r²SCAN has these doubts. A hole traps itself beside it by 0.64 eV, and in the perfect crystal by 0.70 eV, so the defect hardly binds it, and the energy and levels at a charge of 0 aren't counted. The hybrid ran only on its structures, so a level beside a charge of 0 isn't settled here either.", "As the Fermi level rises through the gap, the defect's charge seems to go from +1 to −1. (+1/−1) isn't settled, and came out 0.54 eV above the valence-band top and 4.42 eV below the conduction-band bottom. It takes more than one electron at once (negative U), and there the charge 0 lies 0.16 eV higher.", "Counting from the valence-band top, the study from r²SCAN's energies, in the same gap, has (+1/0) unsettled at 0.29 eV; (0/−1) at 0.64 eV. That study's energy at a charge of 0 isn't plain r²SCAN's, whose self-interaction tends to spread a carrier. The trapped hole's energy is taken from its orbital, as calculated in the same structure without that carrier. Not all of that study's levels are settled.", "At a charge of −1, it has 6 O at 1.98 to 2.03 Å, where Al had 6 O at 1.88 to 1.92 Å. At a charge of +1, it has 6 O at 1.90 to 2.03 Å, where Al had 6 O at 1.88 to 1.92 Å.", "At a charge of +1, HSE06 leaves a force of 1.0 eV/Å, net of any in the perfect cell, on an atom, so that state might gain up to some tenths of an eV by relaxing. With self-interaction taken out, the study in r²SCAN traps a hole 0.64 eV from the valence-band top, at a charge of 0. Methods can differ by half an eV or more on such a carrier, even on one structure."]}, "run_times": {"this_property": ["Our DFT code, r²SCAN single point (24 atoms, 40 k-points): 12 s on 4 vCPUs (Intel Xeon Platinum 8259CL).", "Our DFT code, HSE06 single point with band energies (24 atoms, 30 k-points, bands at 3 k-points): 61 s on 16 vCPUs (AMD EPYC).", "Our DFT code, r²SCAN single point with band energies (24 atoms, 108 k-points, bands at 4 k-points): 14 s on 4 vCPUs (AMD EPYC).", "Our DFT code, r²SCAN DFPT Γ-point phonons, permittivity and Born charges with their ground state (24 atoms, 40 k-points, further k-points of its own for the field's response): 39 s on 16 vCPUs (AMD EPYC).", "pydefect, finite-size charge corrections, 15 runs: 2 to 4 s each on 4 vCPUs, summing to 41 s.", "Its runs, timed or not, include those on the perfect crystal, and the semilocal search for the defect's structures."]}}